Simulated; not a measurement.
{"material": "amorphous Al₀.₉Hf₀.₁O₁.₁₃N₀.₂₈ on Si", "family": "amorphous insulators on silicon, germanium and other cubic channels", "design": {"channel": "Si", "host": "Al", "guest": "Hf", "share": 0.1, "nitrogen": 0.2}, "what": "one cell of amorphous Al₀.₉Hf₀.₁O₁.₁₃N₀.₂₈", "formula": "Al46Hf5N14O58", "method": "Quenched from the melt with the learned potential PET-MAD, which also gave the vibrations, and relaxed with its cell in r²SCAN (our DFT code). The gap with vibrations is from one snapshot, so its difference from the gap at rest is noisy. A gap is at Γ. It passes over one filled level for every 20 anions, and up to as many empty ones that are spread over fewer than ten atoms. Our DFT code is version 0.2.0, and VASP is version 6.6.1, in our patched build r10. PET-MAD gives forces in two ways, as the gradient of its energy and by a quicker direct prediction, which needn't agree with it. This cell was quenched with the gradient, and the glasses in the method's own check against measurements with the direct forces. The optical permittivity is from r²SCAN in VASP.", "check_against_measurements": {"summary": "This method failed its check, against internal photoemission from one group on 12 channels and photoemission from seven groups on silicon. Between channels, a change in the insulator's conduction edge over the channel's valence edge was 0.68 eV off (root mean square), where 0.5 was allowed and predicting no change gives 0.70. A change of insulator was 0.69 eV off for electrons, against 0.64, and 0.87 for holes, against 0.92. Without silica, both were about twice as far off as predicting no change. Against internal photoemission, the conduction edges of insulators other than silica lay 0.5 eV too low on silicon, on average, and 0.5 eV too high on germanium. Barriers for holes were 0.7 eV too high on average, and Al₂O₃'s and HfO₂'s on silicon 0.9 to 2.3 eV too high. Nine of the alloy channels weren't compared, SiGe among them. The channel's gap, which the barrier for electrons subtracts, is unchecked, as are the density, the permittivity and the bonds.", "properties": {}}, "caveats": ["By our own rule, a cell is partly crystallised if its cations' strongest Bragg peak is over half a perfect crystal's. Glassy ones have 0.15 to 0.4 of it, and some lie between.", "The hybrid's gaps of these glasses can miss those of real films by about 2 eV either way. Silica's is 9.9 eV against a measured 8.9 (Afanas'ev and Stesmans, 2000)."], "quench_ps": 13.8, "partly_crystallised": false, "density_g_cm3": 3.708, "optical_permittivity_zz": 3.12, "gap_ev": {"r2scan": 3.805, "hse06": 4.721, "dielectric_dependent_pbe0": 6.075, "dielectric_dependent_pbe0_with_vibrations": 5.924}, "cations": {"Al": {"anions_around": 4.348, "median_bond_angstrom": 1.827}, "Hf": {"anions_around": 5.8, "median_bond_angstrom": 2.142}}, "largest_force_left_ev_angstrom": 0.021, "structure_from_learned_potential": {"lattice_angstrom": [[11.347, 0.0, 0.0], [0.0, 11.347, 0.0], [0.0, 0.0, 11.347]], "sites_fractional": [["Hf", 0.9244, 0.2725, 0.2932], ["O", 0.1515, 0.0988, 0.6002], ["N", 0.6389, 0.5759, 0.3068], ["O", 0.8416, 0.6552, 0.4045], ["O", 0.8474, 0.4161, 0.6913], ["O", 0.534, 0.1604, 0.3639], ["O", 0.2375, 0.2132, 0.8132], ["Al", 0.9806, 0.6011, 0.1176], ["N", 0.9599, 0.3821, 0.4645], ["Hf", 0.1182, 0.772, 0.5848], ["O", 0.6819, 0.2112, 0.0107], ["N", 0.6586, 0.9819, 0.0432], ["N", 0.2212, 0.3446, 0.6224], ["N", 0.6195, 0.5489, 0.8154], ["Al", 0.4947, 0.4429, 0.8259], ["O", 0.0042, 0.4887, 0.0122], ["Al", 0.3517, 0.8096, 0.2283], ["Al", 0.246, 0.9802, 0.14], ["Hf", 0.9938, 0.5595, 0.4284], ["Al", 0.8012, 0.9633, 0.32], ["O", 0.3229, 0.0605, 0.4462], ["Al", 0.1997, 0.5677, 0.2807], ["Al", 0.2685, 0.1897, 0.6613], ["Al", 0.3772, 0.8886, 0.7343], ["Al", 0.3681, 0.9309, 0.5125], ["Hf", 0.32, 0.485, 0.5369], ["Al", 0.1816, 0.2187, 0.2539], ["O", 0.2192, 0.0927, 0.0233], ["O", 0.0939, 0.9337, 0.4607], ["Al", 0.9617, 0.9824, 0.9237], ["Al", 0.5735, 0.0967, 0.9678], ["Al", 0.0573, 0.598, 0.8995], ["O", 0.9117, 0.0777, 0.024], ["O", 0.0386, 0.0656, 0.8107], ["Al", 0.6763, 0.1944, 0.3107], ["Al", 0.7748, 0.0928, 0.0814], ["Al", 0.1792, 0.7832, 0.9837], ["O", 0.9286, 0.8593, 0.2906], ["O", 0.5032, 0.7588, 0.1982], ["O", 0.1033, 0.7182, 0.4209], ["Al", 0.6176, 0.846, 0.1263], ["O", 0.7851, 0.2187, 0.4308], ["Al", 0.6872, 0.4491, 0.6852], ["N", 0.3137, 0.8366, 0.0533], ["Al", 0.2116, 0.3816, 0.7962], ["O", 0.5879, 0.0223, 0.8279], ["Al", 0.4679, 0.3261, 0.3128], ["N", 0.7978, 0.1121, 0.2415], ["O", 0.6098, 0.752, 0.4829], ["N", 0.7548, 0.9591, 0.475], ["Al", 0.1811, 0.0354, 0.8782], ["Al", 0.6915, 0.6212, 0.4482], ["O", 0.34, 0.2372, 0.264], ["Al", 0.3035, 0.2114, 0.9605], ["Al", 0.8688, 0.794, 0.7552], ["O", 0.6941, 0.581, 0.5985], ["O", 0.3815, 0.8192, 0.4096], ["O", 0.4425, 0.1637, 0.9892], ["O", 0.196, 0.6733, 0.8641], ["Al", 0.5307, 0.0689, 0.6891], ["O", 0.6863, 0.3599, 0.5529], ["O", 0.9858, 0.873, 0.6698], ["Al", 0.6112, 0.6035, 0.9661], ["Al", 0.9554, 0.5248, 0.7126], ["O", 0.4908, 0.3839, 0.9719], ["O", 0.2011, 0.4869, 0.1496], ["O", 0.0806, 0.4751, 0.7932], ["O", 0.1018, 0.9101, 0.9411], ["Al", 0.8248, 0.7399, 0.2725], ["Al", 0.1652, 0.0693, 0.4372], ["O", 0.8465, 0.889, 0.8782], ["O", 0.9314, 0.6515, 0.8082], ["O", 0.3478, 0.4861, 0.7822], ["O", 0.3883, 0.9783, 0.2192], ["O", 0.4439, 0.6069, 0.9938], ["Al", 0.0773, 0.8477, 0.3324], ["O", 0.4239, 0.1757, 0.6455], ["O", 0.8357, 0.6374, 0.1563], ["Al", 0.5453, 0.2782, 0.5788], ["O", 0.4288, 0.5865, 0.4297], ["Al", 0.4816, 0.606, 0.2771], ["N", 0.2395, 0.3632, 0.9706], ["O", 0.3099, 0.0029, 0.8038], ["Al", 0.6125, 0.339, 0.0639], ["O", 0.5534, 0.3557, 0.7169], ["O", 0.3984, 0.7684, 0.8266], ["O", 0.6399, 0.146, 0.6118], ["Al", 0.6148, 0.6695, 0.7047], ["O", 0.239, 0.6322, 0.6245], ["Al", 0.0129, 0.0475, 0.6601], ["O", 0.8337, 0.3999, 0.2342], ["N", 0.4931, 0.9279, 0.6177], ["Al", 0.1188, 0.3459, 0.494], ["N", 0.7054, 0.8068, 0.7187], ["O", 0.6698, 0.4893, 0.0623], ["Al", 0.7368, 0.5155, 0.2012], ["O", 0.604, 0.3056, 0.2205], ["O", 0.1203, 0.2185, 0.4037], ["N", 0.1856, 0.481, 0.4192], ["O", 0.054, 0.7004, 0.0281], ["N", 0.0606, 0.2872, 0.1809], ["O", 0.2688, 0.8638, 0.6194], ["O", 0.0005, 0.617, 0.5956], ["O", 0.1883, 0.8513, 0.2298], ["Al", 0.6813, 0.8908, 0.8879], ["Al", 0.437, 0.7655, 0.9808], ["Al", 0.322, 0.6442, 0.7596], ["Al", 0.7688, 0.1003, 0.538], ["O", 0.4621, 0.6623, 0.6489], ["Al", 0.8389, 0.3194, 0.5546], ["O", 0.4493, 0.3552, 0.4706], ["N", 0.6077, 0.7665, 0.9778], ["Al", 0.1094, 0.3862, 0.0684], ["O", 0.7196, 0.8484, 0.2439], ["O", 0.1754, 0.0657, 0.2637], ["Hf", 0.3565, 0.4734, 0.0663], ["Al", 0.4005, 0.0968, 0.3143], ["Al", 0.4595, 0.7178, 0.5008], ["O", 0.0423, 0.5945, 0.2572], ["O", 0.8987, 0.1472, 0.6112], ["Al", 0.6555, 0.8738, 0.5705], ["O", 0.3231, 0.6514, 0.2421], ["O", 0.4373, 0.4547, 0.2217]]}, "structure_after_r2scan": {"lattice_angstrom": [[11.133, 0.061, 0.025], [0.061, 11.448, 0.349], [0.025, 0.349, 11.458]], "sites_fractional": [["Hf", 0.9225, 0.2794, 0.3], ["O", 0.1489, 0.0985, 0.5996], ["N", 0.6396, 0.5743, 0.312], ["O", 0.8427, 0.6557, 0.4039], ["O", 0.8539, 0.4122, 0.6992], ["O", 0.5276, 0.1536, 0.3501], ["O", 0.2258, 0.2119, 0.8212], ["Al", 0.9806, 0.6047, 0.1194], ["N", 0.9608, 0.3807, 0.4671], ["Hf", 0.1147, 0.7703, 0.5833], ["O", 0.6861, 0.2109, 0.01], ["N", 0.6614, 0.9801, 0.0413], ["N", 0.2194, 0.3401, 0.6279], ["N", 0.6237, 0.5459, 0.8189], ["Al", 0.4969, 0.4413, 0.8289], ["O", 0.0004, 0.496, 0.0162], ["Al", 0.351, 0.8073, 0.2258], ["Al", 0.2466, 0.9799, 0.1371], ["Hf", 0.9968, 0.5603, 0.4327], ["Al", 0.7995, 0.9617, 0.3205], ["O", 0.3258, 0.0594, 0.4443], ["Al", 0.201, 0.5607, 0.2766], ["Al", 0.2669, 0.1801, 0.6737], ["Al", 0.3705, 0.8917, 0.731], ["Al", 0.3702, 0.9274, 0.5101], ["Hf", 0.3185, 0.4815, 0.541], ["Al", 0.1807, 0.2222, 0.2531], ["O", 0.2141, 0.0866, 0.0192], ["O", 0.0944, 0.935, 0.4574], ["Al", 0.9591, 0.9775, 0.9193], ["Al", 0.5771, 0.0985, 0.9634], ["Al", 0.0572, 0.6015, 0.9002], ["O", 0.9162, 0.0621, 0.0256], ["O", 0.028, 0.0716, 0.8063], ["Al", 0.6742, 0.1876, 0.3044], ["Al", 0.7789, 0.088, 0.0825], ["Al", 0.1814, 0.784, 0.9771], ["O", 0.9285, 0.8617, 0.2906], ["O", 0.5031, 0.755, 0.2005], ["O", 0.1011, 0.7209, 0.4236], ["Al", 0.6164, 0.8441, 0.1272], ["O", 0.7764, 0.2227, 0.4215], ["Al", 0.6915, 0.4454, 0.6886], ["N", 0.3141, 0.8354, 0.0516], ["Al", 0.2106, 0.3809, 0.7983], ["O", 0.5897, 0.0229, 0.8272], ["Al", 0.4697, 0.3204, 0.3145], ["N", 0.799, 0.1099, 0.2393], ["O", 0.61, 0.7533, 0.4846], ["N", 0.7531, 0.9633, 0.4738], ["Al", 0.1764, 0.045, 0.8728], ["Al", 0.6904, 0.6219, 0.4488], ["O", 0.3398, 0.2439, 0.2545], ["Al", 0.2981, 0.2101, 0.9645], ["Al", 0.866, 0.796, 0.7544], ["O", 0.6942, 0.5778, 0.5995], ["O", 0.3798, 0.8186, 0.4128], ["O", 0.4408, 0.1601, 0.9792], ["O", 0.1961, 0.676, 0.8596], ["Al", 0.5293, 0.066, 0.6875], ["O", 0.6942, 0.3562, 0.5638], ["O", 0.9846, 0.8774, 0.6692], ["Al", 0.6136, 0.6042, 0.9642], ["Al", 0.9548, 0.5259, 0.719], ["O", 0.4976, 0.3814, 0.977], ["O", 0.2019, 0.4895, 0.1453], ["O", 0.0819, 0.478, 0.8012], ["O", 0.1044, 0.9106, 0.9282], ["Al", 0.8271, 0.7434, 0.2711], ["Al", 0.1669, 0.0702, 0.4417], ["O", 0.8439, 0.8875, 0.8738], ["O", 0.9301, 0.6528, 0.8067], ["O", 0.3475, 0.4855, 0.7842], ["O", 0.3925, 0.9757, 0.2119], ["O", 0.4432, 0.6048, 0.9957], ["Al", 0.0786, 0.8519, 0.3336], ["O", 0.4245, 0.18, 0.6535], ["O", 0.8341, 0.6473, 0.1566], ["Al", 0.5477, 0.281, 0.5861], ["O", 0.4335, 0.5835, 0.4383], ["Al", 0.4798, 0.6033, 0.2823], ["N", 0.2407, 0.3611, 0.9741], ["O", 0.2993, 0.0131, 0.7824], ["Al", 0.6262, 0.3406, 0.0643], ["O", 0.5522, 0.3593, 0.7194], ["O", 0.3952, 0.7707, 0.826], ["O", 0.6379, 0.1444, 0.6078], ["Al", 0.6189, 0.6669, 0.7035], ["O", 0.2395, 0.6296, 0.6215], ["Al", 0.0087, 0.0466, 0.6597], ["O", 0.8405, 0.4109, 0.2333], ["N", 0.4922, 0.9304, 0.6181], ["Al", 0.1217, 0.34, 0.4957], ["N", 0.705, 0.8036, 0.7147], ["O", 0.6753, 0.4923, 0.0649], ["Al", 0.7359, 0.5224, 0.2035], ["O", 0.6088, 0.3083, 0.2177], ["O", 0.1222, 0.2193, 0.4026], ["N", 0.1878, 0.4779, 0.4201], ["O", 0.0542, 0.7027, 0.0236], ["N", 0.0561, 0.2894, 0.1808], ["O", 0.2664, 0.8595, 0.6187], ["O", 0.9988, 0.615, 0.5964], ["O", 0.1875, 0.8569, 0.2283], ["Al", 0.6797, 0.8933, 0.8927], ["Al", 0.4363, 0.7636, 0.9787], ["Al", 0.3239, 0.6454, 0.7558], ["Al", 0.7648, 0.1034, 0.5294], ["O", 0.4627, 0.665, 0.6536], ["Al", 0.8468, 0.315, 0.5669], ["O", 0.4539, 0.3494, 0.4692], ["N", 0.6084, 0.7659, 0.9803], ["Al", 0.108, 0.3902, 0.068], ["O", 0.7155, 0.8503, 0.2482], ["O", 0.1902, 0.0709, 0.2641], ["Hf", 0.3625, 0.4654, 0.0686], ["Al", 0.3904, 0.0933, 0.3024], ["Al", 0.458, 0.7132, 0.5024], ["O", 0.0436, 0.5983, 0.2588], ["O", 0.8936, 0.1511, 0.6064], ["Al", 0.653, 0.8734, 0.5688], ["O", 0.3202, 0.6531, 0.2521], ["O", 0.4356, 0.457, 0.2284]]}, "run_times": ["r²SCAN and HSE06 on the channel's crystal in our DFT code (8 atoms): 26 s on 16 vCPUs (Intel Xeon).", "melt and quench of the insulator on the channel with PET-MAD, 10 runs (240 atoms): 1,121 to 1,527 s each on 16 vCPUs (AMD EPYC).", "r²SCAN relaxation of the stack in our DFT code, 10 runs (240 atoms): 83 to 247 s each on 16 vCPUs (AMD EPYC, Intel Xeon).", "melt, quench and vibrations of the glass with PET-MAD, on its energy's gradient, 6 runs (123 atoms): 5,003 to 5,101 s each on 4 vCPUs (AMD EPYC).", "r²SCAN relaxation of the glass in our DFT code, 6 runs (123 atoms): 143 to 293 s each on 16 vCPUs (AMD EPYC).", "levels of the glass in our DFT code, once with HSE06 and twice with dielectric-dependent PBE0, 6 runs (123 atoms): 198 to 424 s each on 16 vCPUs (AMD EPYC, Intel Xeon)."]}